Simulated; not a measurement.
{"formula": "SnGeTe2", "space_group": "R3m", "property": "self-trapping of a carrier as a small polaron", "of": {"carrier": "hole"}, "method": {"name": "r²SCAN+rVV10 supercell at one k-point, searched from several distortions in PBEsol, with the carrier's self-interaction avoided by taking its energy from an orbital of the distorted, neutral cell and its forces from a run with a twentieth of it", "program": "VASP 6.6.1, with our DFT code for the permittivities", "known_error": "In 34 cases in oxides and halides, of which only three were free holes, it agreed with measurement on whether a carrier traps itself."}, "notes": ["A starting distortion around a single atom was calculated for Te, Ge and Sn.", "The values leave out spin–orbit coupling.", "The remaining notes are on the crystal's structure and ground state.", "With spin–orbit coupling a gap in r²SCAN+rVV10 is usually too narrow, so it needn't be nearer the real one than the gap without."], "caution": "The crystal's structure or ground state is in some doubt; see the notes after the results.", "structure": {"cell": {"a": 4.184, "c": 24.708}, "sites": [["Sn", "3a", 0, 0, 0], ["Ge", "3a", 0, 0, 0.1752], ["Te", "3a", 0, 0, 0.5974], ["Te", "3a", 0, 0, 0.7841]], "relaxed_in": "r²SCAN+rVV10", "starting_structure": "a calculated one from the Alexandria database"}, "values": {"trapping_energy_eV": 0.0}, "ground_state": {"method": "r²SCAN+rVV10", "program": "our DFT code", "energy_above_hull_meV_per_atom": 63, "magnetic_order": "none"}, "notes_on_the_results": {"notes": ["The supercell has 48 atoms, and its images lie 12.0 Å apart. In that cell, at one mean-value k-point, away from Γ, VASP relaxed six starting distortions with PBEsol, in which none bound the hole, and then the likeliest of them with r²SCAN+rVV10. In r²SCAN+rVV10, at that k-point, the undistorted cell's highest filled orbital is 60% on Te, 23% on Ge and 18% on Sn, counting only what lies within spheres about the atoms.", "No self-trapped hole was found. From the likeliest starting structure it spread too far to count as localised in both functionals, even when the forces that it exerts on the atoms were artificially increased. So the trapping energy is given as 0. A large polaron, wider than the cell, isn't ruled out.", "The remaining notes are on the crystal's structure and ground state.", "Another structure of this formula, one from Alexandria in space group R-3m, lies 27 meV per atom below the crystal.", "In r²SCAN+rVV10, a gap as narrow as this crystal's is often half the real one, or less."]}, "run_times": {"this_property": ["Our DFT code, r²SCAN single point, 2 runs (4 atoms): 3 s (100 k-points) and 6 s (392 k-points) on 4 vCPUs (AMD EPYC).", "Our DFT code, r²SCAN single point with band energies, 5 runs (4 atoms, 242 k-points): from 4 s (bands at 9 k-points) to 9 s (bands at 151 k-points) on 4 vCPUs (AMD EPYC), summing to 32 s.", "Our DFT code, r²SCAN DFPT Γ-point phonons, permittivity and Born charges with their ground state (4 atoms, 242 k-points, 1,024-point k-mesh for the density and further k-points of its own for the field's response): 35 s on 16 vCPUs (AMD EPYC)."]}}